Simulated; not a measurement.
{"formula": "RbCa2CeCl8", "space_group": "P2/m", "property": "band gap", "method": {"name": "HSE06, without phonons or spin–orbit coupling", "program": "dft", "known_error": "We have no test on such magnets, and in our tests on 44 magnetic insulators of 3d metals HSE06 missed the measured gap by 0.7 eV on average."}, "notes": ["Coordinates of k are in the reciprocal axes of the conventional cell.", "The remaining notes are on the crystal's structure and ground state.", "r²SCAN+U can choose the wrong magnetic order, or give one to a crystal that really has none."], "caution": "The crystal's structure or ground state is in some doubt; see the notes after the results.", "structure": {"cell": {"a": 6.475, "b": 8.728, "c": 6.706, "beta": 90.43}, "sites": [["Rb", "1a", 0, 0, 0], ["Ca", "2l", 0.5, 0.2447, 0.5], ["Ce", "1b", 0, 0.5, 0], ["Cl", "2m", 0.2759, 0, 0.6229], ["Cl", "2n", 0.2688, 0.5, 0.6642], ["Cl", "4o", 0.2527, 0.2826, 0.1699]], "relaxed_in": "r²SCAN+U (U = 1 eV on Ce)", "starting_structure": "a calculated one from the Alexandria database"}, "values": {"band_gap_eV": 4.86, "gap_type": "direct", "valence_top_at": "zone-boundary point k = (0, 0.5, 0.5)", "conduction_bottom_at": "zone-boundary point k = (0, 0.5, 0.5)", "least_direct_gap_eV": 4.86, "sizes_of_the_largest_moments_within_atomic_spheres_μB": {"Ce": 0.98}}, "ground_state": {"method": "r²SCAN+U", "program": "dft", "energy_above_hull_meV_per_atom": 68, "band_gap_eV": 2.14, "magnetic_order": "ferromagnetic", "kind_of_order_is_decided_in_this_method": false}, "notes_on_the_results": {"notes": ["Both edges belong to the majority spin.", "The valence bands are as high at Γ, to within 0.01 eV.", "The remaining notes are on the crystal's structure and ground state.", "The magnetic order is undecided, since the lowest states are too close to rank with confidence."]}, "run_times": {"this_property": ["HSE06 single point with band energies (12 atoms, 24 k-points, bands at 4 k-points, spin-polarised): 3.7 min on 16 vCPUs (Intel Xeon)."]}}